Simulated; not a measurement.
{"formula": "Rb2CdCrCl6", "space_group": "I4/mmm", "property": "magnetocrystalline anisotropy and orbital moments", "method": {"name": "r²SCAN with spin–orbit coupling, in the projected form, by second variation", "program": "dft", "known_error": "Our tests hardly cover such a crystal, and so don't give its error. r²SCAN has no unique form for spins that can tilt. On 60 random magnets with small cells, in the DFT code but with older PAW data and coarser k-meshes, the spin–orbit part in its multicollinear form, which we trust less, differed from the projected form's by a median of 21%, and had the other sign for 6. In the projected form, second variation came within 10% of self-consistent runs for 56 of the 58 of those that had both."}, "notes": ["None of the insulators with first-row d³ or high-spin d⁵ ions that we set against measurement had a measured anisotropy over 0.3 meV per magnetic atom. Where the calculated one was larger, PBE and r²SCAN have differed by as much as a factor of two or three.", "The remaining notes are on the crystal's structure and ground state.", "In our tests on five chlorides and bromides, the gap in r²SCAN with a U was up to 1.5 eV too narrow.", "r²SCAN+U+rVV10 can choose the wrong magnetic order, or give one to a crystal that really has none.", "With a U, an order of the d orbitals can distort a crystal far more than it really does."], "caution": "Some of these results are doubtful; see the notes after them.", "values": {"anisotropy_constant_MJ_per_m3": 0.21, "anisotropy_energy_meV_per_magnetic_atom": 0.35, "easy_axis": "c", "direction_is_clear_of_the_known_error": null, "spin_magnetisation_T": 0.18, "orbital_moments_μB": {"spins along c": {"Cr": -0.03}, "spins along a": {"Cr": -0.01}}}, "structure": {"cell": {"a": 7.13, "c": 10.392}, "sites": [["Rb", "4d", 0, 0.5, 0.25], ["Cd", "2a", 0, 0, 0], ["Cr", "2b", 0, 0, 0.5], ["Cl", "4e", 0, 0, 0.2418], ["Cl", "8h", 0.2622, 0.2622, 0]], "relaxed_in": "r²SCAN+U+rVV10 (U = 1 eV on Cr)", "starting_structure": "a calculated one from the Alexandria database"}, "ground_state": {"method": "r²SCAN+U+rVV10", "program": "dft", "energy_above_hull_meV_per_atom": 18, "magnetic_order": "ferromagnetic"}, "notes_on_the_results": {"notes": ["These values may be far off, even in sign, since it is an insulator whose Cr has 4 of one spin's d orbitals, and none of the other's, over 80% full.", "Spin–orbit coupling is added to the collinear state by second variation. In r²SCAN the spin moments within atomic spheres are Cr 3.41 μB. This calculation leaves out the U, so its moments and gap differ from the ground state's. Without spin–orbit coupling, and on a rough k-mesh, the gap is about 0.4 eV.", "The easy axis comes out as c. Spins at right angles to it, along a, cost 0.354 meV per magnetic atom more, so K = 0.215 MJ/m³, to within about 0.001 from the k-points and their smearing.", "In meV per magnetic atom, the energy along a less that along c is made of +0.354 from spin–orbit coupling in second variation and +0.000 from the dipolar fields between the atoms (without a sample's shape). Half the change in each element's spin–orbit energy is Rb +0.000, Cd +0.008, Cr +0.380, Cl −0.032. That splits what two elements cause together equally between them, and would add up to the first part if second order were exact.", "Orbital moments are means over a site's atoms, projected on orthogonalised (Löwdin) atomic orbitals, in second variation, and positive where parallel to the atom's spin.", "The anisotropy field 2|K|/M would be 3.06 T and the hardness 2.94, but no field, magnetic hardness or energy product is given as a value where μ₀M is under 0.2 T.", "The dipolar part is summed over the spin density of the run without spin–orbit coupling. It leaves out each atom's field on itself, taking an atom to be all the points that lie nearest to it. With touching spheres as the atoms, it would be +0.007 meV per magnetic atom, in place of +0.000.", "In its projected form, r²SCAN sees the spin density only along the direction that is being tested, so a tilt of the spins away from that direction has no exchange field.", "The finest k-mesh has 600 points, with a smearing of 0.05 eV. The directions are compared by their free energies at that smearing. The PAW data and the cutoff, of 528 eV, are the defaults of the DFT code.", "The anisotropy is for 0 K, and includes the dipolar energy. We haven't tested the orbital moments against measurements. The anisotropy belongs to the distorted crystal, and can be quite different in space group Fm-3m, with which the relaxation began.", "The remaining notes are on the crystal's structure and ground state.", "The crystal's relaxation began in space group Fm-3m with 10 atoms in the primitive cell, and didn't keep that symmetry.", "The gap depends on the magnetic order: on the k-points of the final runs in r²SCAN+U+rVV10, an order with opposed spins at +7.7 meV per Cr has a gap about 0.4 eV wider than the given order's."]}, "run_times": {"this_property": ["r²SCAN single point (10 atoms, 75 k-points, spin-polarised): 14 s on 4 vCPUs (Intel Xeon).", "NumPy and SciPy, dipolar sum over the spin density: 9 s on 4 vCPUs (Intel Xeon).", "r²SCAN single point with force-theorem magnetic anisotropy, continued from the converged state (10 atoms, 75 k-points, 600-point k-mesh for the non-self-consistent bands, spin-polarised): 80 s on 4 vCPUs (Intel Xeon).", "Together these used 6.9 vCPU-minutes."]}}